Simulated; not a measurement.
{"formula": "FePd2Pt", "space_group": "P4/mmm", "property": "relaxed structure and formation energy", "method": {"name": "r²SCAN", "program": "dft", "known_error": "On magnetic metals in our tests, it missed measured formation enthalpies by 0.08 eV per atom and volumes by 2% on average. Its competing phases and elements may have used one too. Put on one zero, their energies agreed within 0.13 meV per atom in nine of ten, but about one magnetic run in fifty ended in another state."}, "notes": ["A learned potential took the relaxation's first steps, and DFT finished it. No distortion of lower symmetry was looked for, except any that an order of spins or orbitals brings, so the crystal may be unstable against one.", "The values with spin–orbit coupling rest on a further run, with no atom moved and the spins started along c. All the others leave it out.", "The hull is built from a list of measured and predicted phases of these elements, in the same method. Most of those were relaxed by a learned potential and then loosely by DFT, which in a few left the potential's cell as it was.", "In our tests the cohesive energies of 22 transition metals missed by 0.4 eV per atom on average, and a compound carries its elements' errors in proportion.", "The states at the Fermi level are averaged over about 0.1 eV.", "The formation energy is relative to ferromagnetic bcc Fe, fcc Pd (ferromagnetic in r²SCAN, unlike the real metal; the moments lower that metal by about 10 meV per Pd atom) and fcc Pt.", "Our list of phases has no other structure of this formula, so none was compared.", "r²SCAN puts the magnetic metals Cr, Fe and Co too low in energy beside many of their compounds, so one that has been made can seem unstable, most of all where that element is among its competing phases. In our tests, the formation energies of CoSb, Co₂P, Zr₂Co, HfCo₂, FeGe, FeSi and Cr₃Si lay about 0.1 to 0.2 eV per atom above measured ones, but those of Pt's alloys with Cr or Fe (CrPt₃, FePt, FePt₃ and Fe₃Pt) lay about as far below.", "r²SCAN can give a metal moments that are too large, or that the real one lacks, and can choose the wrong order."], "values": {"formation_energy_eV_per_atom": -0.211, "energy_above_hull_meV_per_atom": 3, "cohesive_energy_eV_per_atom": 4.85, "band_gap_eV": 0.0, "states_at_fermi_level_per_eV_per_atom": 0.62, "unenhanced_sommerfeld_coefficient_mJ_per_K2_per_mol_of_atoms": 1.46, "density_g_per_cm3": 13.29, "volume_Å3_per_atom": 14.48, "magnetic_order": "ferromagnetic", "kind_of_order_is_decided_in_this_method": true, "net_moment_μB_per_formula_unit": 4.59, "formation_energy_with_spin_orbit_eV_per_atom": -0.204, "band_gap_with_spin_orbit_eV": 0.0, "states_at_fermi_level_with_spin_orbit_per_eV_per_atom": 0.63, "dimensions_of_bonding": 3, "is_polar": false, "nearest_neighbours_Å": {"Fe–Pt": 2.72, "Pd–Pd": 2.72}, "neighbours": {"Fe": "4 Pt at 2.72 Å and 8 Pd at 2.74 Å [cuboctahedron]", "Pd": "4 Pd at 2.72 Å, 4 Fe at 2.74 Å and 4 Pt at 2.74 Å [cuboctahedron]", "Pt": "4 Fe at 2.72 Å and 8 Pd at 2.74 Å [cuboctahedron]"}, "shortest_distances_of_other_pairs_Å": {"Fe–Fe": 3.85, "Pt–Pt": 3.85}, "lowest_mixture_of_other_formulas": [{"formula": "Fe2Pd7", "space_group": "Fmmm", "share_of_atoms": 0.5, "formation_energy_eV_per_atom": -0.157, "structure_is_by_analogy": true}, {"formula": "FePdPt2", "space_group": "P4/mmm", "share_of_atoms": 0.444, "formation_energy_eV_per_atom": -0.261, "structure_is_by_analogy": true}, {"formula": "FePt", "space_group": "P4/mmm", "share_of_atoms": 0.056, "formation_energy_eV_per_atom": -0.341, "structure_is_from": "the Materials Project"}], "energy_above_that_mixture_meV_per_atom": 3}, "structure": {"cell": {"a": 3.849, "c": 3.91}, "sites": [["Fe", "1a", 0, 0, 0], ["Pd", "2e", 0, 0.5, 0.5], ["Pt", "1c", 0.5, 0.5, 0]], "relaxed_in": "r²SCAN", "before_relaxation": {"source": "a calculated one from the Alexandria database", "space_group": "P4/mmm", "cell": {"a": 3.883, "c": 3.933}, "sites": [["Fe", "1a", 0, 0, 0], ["Pd", "2e", 0, 0.5, 0.5], ["Pt", "1c", 0.5, 0.5, 0]]}}, "run_times": {"relaxation_and_ground_state": ["The learned potential PET-OMat, first guess at the structure, which DFT may not use (4 atoms): 10 s on 4 vCPUs (Intel Xeon).", "r²SCAN single point, 11 runs: from 6 s (4 atoms, 150 k-points, spin-polarised) to 22 s (8 atoms, 360 k-points, spin-polarised, light settings) on 4 vCPUs (AMD EPYC), summing to 2.5 min.", "r²SCAN single point, 2 runs (spin-polarised): 12 s (16 atoms, 192 k-points, light settings) and 15 s (8 atoms, 800 k-points) on 16 vCPUs (AMD EPYC).", "r²SCAN relaxation (4 atoms, 640 k-points, spin-polarised, 5 steps): 16 s on 4 vCPUs (AMD EPYC).", "r²SCAN relaxation, 3 runs (spin-polarised): from 14 s (8 atoms, 320 k-points, 5 steps) to 19 s (4 atoms, 3,456 k-points, 5 steps) on 16 vCPUs (AMD EPYC), summing to 47 s.", "r²SCAN single point (4 atoms, 686 k-points, spin-polarised, light settings): 18 s on 4 vCPUs (AMD EPYC).", "r²SCAN single point with band energies (4 atoms, 3,456 k-points, bands at 333 k-points, spin-polarised): 15 s on 16 vCPUs (AMD EPYC).", "r²SCAN single point with density of states (4 atoms, 2,662 k-points, spin-polarised): 16 s on 16 vCPUs (AMD EPYC).", "r²SCAN+SOC single point with density of states (4 atoms, 2,662 k-points): 87 s on 16 vCPUs (AMD EPYC).", "Together these used 64 vCPU-minutes."]}}